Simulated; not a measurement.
{"formula": "LaYTe3", "space_group": "Cmcm", "property": "spin–orbit splittings at the band edges", "method": {"name": "r²SCAN with spin–orbit coupling", "program": "dft", "known_error": "In our tests on 11 semiconductors with no atom heavier than tellurium, r²SCAN's split-off energies were typically 5% under the measured ones (in Carrier and Wei, arXiv:cond-mat/0403409), while its gaps are usually too narrow, and its spin splittings have had only one test against measurement (Sakano et al., arXiv:1205.3005)."}, "notes": ["The bands, and so the gap, were made self-consistent with spin–orbit coupling, with no atom moved.", "The crystal has an inversion, which with time reversal keeps every level twofold, so no band's spins are split.", "Coordinates of k are in the reciprocal axes of the conventional cell.", "The remaining notes are on the crystal's structure and ground state.", "With spin–orbit coupling a gap in r²SCAN+rVV10 is usually too narrow, so it needn't be nearer the real one than the gap without."], "caution": "Some of these results are doubtful; see the notes after them.", "structure": {"cell": {"a": 4.362, "b": 14.216, "c": 10.85}, "sites": [["La", "4c", 0, 0.25, 0.25], ["Y", "4a", 0, 0, 0], ["Te", "4c", 0, 0.9134, 0.25], ["Te", "8f", 0, 0.3549, 0.562]], "relaxed_in": "r²SCAN+rVV10", "starting_structure": "a calculated one from the Alexandria database"}, "values": {"r²SCAN_gap_without_the_coupling_eV": 0.33, "r²SCAN_gap_with_the_coupling_eV": 0.17, "valence_top_at": "Γ", "conduction_bottom_at": "zone-boundary point k = (0, 1, 0)", "valence_spin_splitting_meV": 0, "valence_spin_splitting_coefficient_α_eV_Å": 0, "conduction_spin_splitting_meV": 0, "conduction_spin_splitting_coefficient_α_eV_Å": 0}, "ground_state": {"method": "r²SCAN+rVV10", "program": "dft", "energy_above_hull_meV_per_atom": 5, "magnetic_order": "none"}, "notes_on_the_results": {"notes": ["Without the coupling, the valence edge at Γ has three levels within 378 meV. With it, the second pair of levels there lies 247 meV lower than the first, and the third 765 meV lower. The closest fit to one threefold level has a split-off energy of 584 meV. That doesn't count as a value, since levels so far apart may be unrelated, and fit by chance.", "Without the coupling, the conduction edge isn't a threefold level that lies clear of the other bands, so it gets no split-off energy.", "The remaining notes are on the crystal's structure and ground state.", "In r²SCAN+rVV10, a gap as narrow as this crystal's is often half the real one, or less."]}, "run_times": {"this_property": ["r²SCAN single point, 2 runs (10 atoms): 12 s (48 k-points) and 18 s (108 k-points) on 4 vCPUs (AMD EPYC).", "r²SCAN single point with band energies (10 atoms, 80 k-points, bands at 102 k-points): 14 s on 16 vCPUs (AMD EPYC).", "r²SCAN single point with band energies (10 atoms, 80 k-points, bands at 19 k-points): 16 s on 4 vCPUs (AMD EPYC).", "r²SCAN+SOC single point with band energies (10 atoms, 48 k-points, with a search for the band edges over many further k-points): 33 s on 16 vCPUs (AMD EPYC).", "Together these used 16 vCPU-minutes."]}}